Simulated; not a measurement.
{"property": "capture of carriers at a defect's level", "host": "monoclinic HfO₂", "formula": "HfO2", "space_group": "P2_1/c", "defect": "C on a site of O next to N on a site of O", "symbol": "C_O–N_O", "level": "(-1/-2)", "lies_on": "site 1 of O's 2 kinds (4 Hf at a mean 2.20 Å in the crystal) and site 2 of O's 2 kinds (3 Hf at a mean 2.08 Å in the crystal)", "method": "Every value is calculated by DFT, and not measured, in our plane-wave PAW DFT code. Each is under its method's name: the screened hybrid HSE06; DD-r²SCAN, which is r²SCAN with a share of 1/ε∞ = 0.22 of unscreened exact exchange; the middle-range hybrid HISS; or plain r²SCAN, whose gap is too narrow. The cell has 144 sites, on r²SCAN's lattice, with one mean-value k-point and smooth cutoffs centred on 510 eV (HSE06 and HISS) and 540 eV (DD-r²SCAN and r²SCAN). Each charge's start came from a search of many sites, shapes and spins in r²SCAN and HSE06, on an earlier build. HSE06 relaxed those starts. To find two states that a downhill path joins, one charge's structure is then given the other charge and relaxed. Each method relaxed both states at those spins, and followed each along the line through the minima, with closed shells kept unpolarised. Lower electronic states were searched for at both minima's structures, and not at the other points. The points take a looser SCF tolerance than the default, which moved a test's energy by under 0.2 meV. Where the carrier leaves its orbital on the defect, the difference of the two curves is extended as a straight line. Levels have Kumagai and Oba's correction (Phys. Rev. B 89, 195205), and count from that method's own band edges. The ions beyond the cell are added, as a second vibration that a point charge displaces, to the relaxation energies, Huang–Rhys factors, light, barriers and cross-sections. Cross-sections follow Alkauskas, Yan and Van de Walle (Phys. Rev. B 90, 075202), on each method's anharmonic curves. All take HSE06's electron–phonon coupling with the bands within 26 meV of the edge, uncorrected for the cell's charge, and a point charge's Sommerfeld factor at HSE06's harmonic mean mass. That analysis is by our own code. There is no spin–orbit coupling, dispersion term, vibrational entropy or narrowing of the gap by vibrations.", "lab_check": {"result": "This kind missed most of the marks that were set before it was compared with measurements. Only its levels passed. The figures are HSE06's, mostly for Si, Ge and GaN, and no gate oxide or silicon nitride was checked.", "levels": "Passed in HSE06 and DD-r²SCAN, and missed in the other two. 55 of 57 were found, and missed by 0.13 eV on average (10% of the gap), and by up to 0.67. DD-r²SCAN's missed by 0.13, HISS's by 0.18 and r²SCAN's by 0.28. Differences within a host missed by 0.14 eV, which is 90% of their mean size, though those over 0.2 eV had the right sign in 93% of pairs. The only three in oxides (Ga₂O₃ and ZnO) were all about 0.4 eV too shallow (34 to 71% of their depth). HSE06's gaps of GaN and AlN are 8% too narrow, and the other hybrids' 5 to 16% too wide. Oxides' gaps may be further off.", "relaxation_energies": "Missed. 20 were too large by 0.17 eV on average (53% of the measured mean), as an offset and not a factor, and the other hybrids' were larger still. In GaN about 0.07 eV of that comes from how the measured ones are defined. Changes within a host were good to 28%, and those over 0.1 eV had the right sign in 96% of pairs. Ten phonon energies were 37% too low, largely as they leave out the ions beyond the cell.", "light": "Missed. All 16 energies were too low, by 0.45 eV on average (17%; DD-r²SCAN's missed by 12% and HISS's by 11%) and by up to 1.3 in ZnO, though changes over 0.2 eV within a host all had the right sign. Ten widths in GaN were within 11% on average, but their order was unreliable.", "cross_sections": "Missed badly. 30 of 44 got a value. The 16 that release under three times their relaxation energy were off by a median factor of 10, and by up to 10⁵. The other 14 were off by a median factor of about 6,000, and by up to 10¹⁰ or more, nearly all too low, as were all 7 at attractive centres.", "barriers": "Missed. The cross-sections' own had a value for only 11, which missed by 0.02 eV on average, or as much as their size. Of the 16 classical barriers on the curves, 8 were under 0.1 eV, and the rest were 0.12 to 2.3 eV. So a high barrier or a small cross-section here doesn't show that the real capture is slow."}, "known_error": "A random sample, of 69 levels of 25 defects, was repeated in HSE06 in a cell about twice as large, at one k-point. In gaps over 2 eV the levels moved by 0.3% of the gap on average, the relaxation energies by 1.5% of their mean and the barriers by 5% of theirs. In narrower gaps those were 1.3%, 7% and 27%, the last mostly in a few cases. Cross-sections typically moved under twofold, but at worst by over 10⁵ (in Ge). By the later, fuller set of those repeats, about one in nine distances between the minima, and one in seven Huang–Rhys factors, moved by 10% or more. Searching 26 crossings in all coordinates changed their barriers by about 20% of their mean, and lowered 5 by over 0.1 eV. In a small cell, VASP's HSE06 repeated 172 sums of the two relaxation energies to 0.3% of their mean in the wider gaps, and to 0.5% in the narrower. In one more it ended in another electronic state, and was 55% higher. A barrier that rests on an extended curve is rough. Searching 61 defects again, with three times the random moves, found a lower state at 7 of their 183 stable charges (4%).", "definitions": "Q is the mass-weighted distance along the straight line from the higher charge's minimum (x = 0) to the lower's (x = 1). A charge's relaxation energy is its energy at the other's structure above its own minimum. Its phonon energy is from the cell's curvature along Q about that minimum, and its Huang–Rhys factor counts the phonons in its relaxation. A barrier on the curves is the least classical energy at which the two states meet, with the carrier at its band's edge. Tunnelling or a crossing off the line can make a real activation energy far lower, and a repulsive centre's field adds to it. Marcus's is (released − λ)²/4λ, for the mean relaxation energy λ, where the two are within twofold. A capture is inverted if it releases more than the final charge's relaxation energy. Light's energies are vertical ones, between the level and that band's edge. They're given where they lie in the gap and both charges keep the carrier on the defect, and don't show that it glows. A width is at half height, for a Gaussian. It takes one vibration along the line for all those in the cell, and so is narrower than they would give wherever soft and stiff ones both take part. A cross-section is for direct capture by many phonons alone, into one final structure, and is the coefficient over √(3kT/m), with the density-of-states mass. It leaves out capture through excited or hydrogen-like states, other vibrations, Auger capture and light, so a real one can be far larger. The carrier is taken to be in its band, though many oxides trap holes by themselves. A host's atom between the sites, with an empty site beside it, has sometimes just swung aside by about 1 Å, with its bonds whole. A small v is a vacancy.", "notes_with_values_in_HSE06_unless_they_name_another_method": ["In this host HSE06 traps a hole with no defect, about 0.11 eV from its band's edge. So a defect binds one only by as much as its level is deeper than that.", "Some of these results are doubtful; see the notes after them."], "band_gap_eV": {"HSE06": 5.72, "DD-r²SCAN": 6.58, "HISS": 6.58, "r²SCAN": 4.59}, "level_above_valence_band_eV": {"HSE06": 5.73, "DD-r²SCAN": 6.26, "HISS": 6.52, "r²SCAN": 3.55}, "distance_between_the_minima_u½Å": {"HSE06": 2.39, "DD-r²SCAN": 2.49, "HISS": 2.5, "r²SCAN": 6.57}, "longest_move_of_an_atom_Å": {"HSE06": 0.15, "DD-r²SCAN": 0.16, "HISS": 0.16, "r²SCAN": 0.53}, "part_of_each_relaxation_energy_from_ions_beyond_the_cell_eV": 0.28, "states": [{"charge": -1, "net_spin_μB": 0, "structure_in_HSE06": "One N lies 0.50 Å from a 3-fold site of O, with 1 C at 1.56 Å, 3 Hf at 2.11 to 2.15 Å and 2 O at 2.72 to 2.74 Å. One C lies 0.52 Å from a 4-fold site of O, with 1 N at 1.56 Å and 4 Hf at 2.08 to 2.32 Å. Those two atoms are 1.56 Å apart.", "relaxation_energy_eV": {"HSE06": 0.9, "DD-r²SCAN": 0.99, "HISS": 1.02, "r²SCAN": 2.25}, "phonon_energy_meV": {"HSE06": 30, "DD-r²SCAN": 30, "HISS": 31, "r²SCAN": 33}, "Huang_Rhys_factor": {"HSE06": 24.0, "DD-r²SCAN": 27.0, "HISS": 27.0, "r²SCAN": 63.0}}, {"charge": -2, "net_spin_μB": 1, "structure_in_HSE06": "One N lies 0.43 Å from a 3-fold site of O, with 1 C at 1.56 Å and 3 Hf at 2.06 to 2.16 Å. One C lies 0.57 Å from a 4-fold site of O, with 1 N at 1.56 Å and 4 Hf at 2.08 to 2.34 Å. Those two atoms are 1.56 Å apart.", "relaxation_is_a_rough_one_from_an_extended_curve_in": "HSE06, DD-r²SCAN, HISS and r²SCAN", "relaxation_energy_eV": {"HSE06": 0.71, "DD-r²SCAN": 0.81, "HISS": 0.83, "r²SCAN": 2.61}, "phonon_energy_meV": {"HSE06": 26, "DD-r²SCAN": 28, "HISS": 28, "r²SCAN": 22}, "Huang_Rhys_factor": {"HSE06": 20.0, "DD-r²SCAN": 22.0, "HISS": 23.0, "r²SCAN": 110.0}}], "electron_capture": {"reaction": "C_O–N_O(-1) + e⁻ → C_O–N_O(-2)", "centre": "repulsive", "energy_released_eV": {"HSE06": -0.01, "DD-r²SCAN": 0.32, "HISS": 0.06, "r²SCAN": 1.04}, "barrier_rests_on_an_extended_curve_in": "HSE06, DD-r²SCAN, HISS and r²SCAN", "barrier_on_the_curves_eV": {"DD-r²SCAN": 0.08}, "Marcus's_barrier_eV": {"HSE06": 0.21, "DD-r²SCAN": 0.09, "HISS": 0.2, "r²SCAN": 0.2}, "absorbed_light_that_frees_the_carrier_eV": {"HSE06": 0.89, "DD-r²SCAN": 1.31, "HISS": 1.08, "r²SCAN": 3.29}, "direct_multiphonon_cross_section_at_300_K_cm²": {"HSE06": 3.1e-19, "DD-r²SCAN": 5.2e-17, "HISS": 4.9e-19}, "its_range_among_the_hybrids_in_decades": 2.2, "in_HSE06": {"coupling_eV_per_u½Å": 0.075, "coupling_taken_at": "C_O–N_O(-2)", "Sommerfeld_factor_at_300_K": 0.009, "coefficient_at_300_K_cm³_per_s": 2.9e-12, "cross_section_cm²": {"150 K": 7.1e-22, "450 K": 3.9e-18}, "its_activation_energy_near_300_K_eV": 0.19}}, "hole_capture": {"reaction": "C_O–N_O(-2) + h⁺ → C_O–N_O(-1)", "centre": "attractive", "energy_released_eV": {"HSE06": 5.73, "DD-r²SCAN": 6.26, "HISS": 6.52, "r²SCAN": 3.55}, "barrier_on_the_curves_eV": {"HSE06": "over 2.5", "DD-r²SCAN": "over 2.5", "HISS": "over 2.5", "r²SCAN": "not found, as the level stops moving"}, "Marcus's_barrier_eV": {"HSE06": "over 2.5", "DD-r²SCAN": "over 2.5", "HISS": "over 2.5", "r²SCAN": 0.13}, "emitted_light_eV": {"HSE06": 4.83, "DD-r²SCAN": 5.27, "HISS": 5.5, "r²SCAN": 1.3}, "its_width_at_0_K_eV": {"HSE06": 0.5, "DD-r²SCAN": 0.52, "HISS": 0.53, "r²SCAN": 0.46}, "doubts_on_the_cross_section": "In HSE06 the capture releases over three times its relaxation energy, where one vibration gives far too little, and other routes usually take over. An attractive centre often captures much faster through its hydrogen-like states.", "direct_multiphonon_cross_section_at_300_K_cm²": {"HSE06": "under 1e-24", "DD-r²SCAN": "under 1e-24", "HISS": "under 1e-24"}, "in_HSE06": {"coupling_eV_per_u½Å": 0.016, "coupling_taken_at": "C_O–N_O(-2)", "Sommerfeld_factor_at_300_K": 30.0}}, "agreement_between_methods": {"the_level_lies": {"outside the gap": "HSE06", "in the gap's upper half": "DD-r²SCAN, HISS and r²SCAN"}, "the_lower_barrier_on_the_curves_is": {"the electron's": "HSE06, DD-r²SCAN and HISS"}, "the_electron's_capture_is": {"not inverted": "HSE06, DD-r²SCAN, HISS and r²SCAN"}, "the_hole's_capture_is": {"inverted": "HSE06, DD-r²SCAN, HISS and r²SCAN"}, "range_of_λ_among_the_hybrids_as_percent_of_its_mean": 13}, "atoms_in_HSE06": {"orbital_that_takes_the_carrier": "By Löwdin's projections at x = 0.5 and one k-point, which can make like atoms differ, it has 20% on Hf5 (mostly d), 16% on Hf2 (mostly d), 13% on Hf6 (mostly d) and 6% on Hf4 (mostly d), and 13% on the half of the atoms that is furthest from the defect.", "bonds_and_near_distances_that_change_most_Å_from_-1_to_-2": ["Hf2–Hf6 3.35 → 3.22", "Hf2–Hf5 3.50 → 3.38", "Hf7–O1 2.202 → 2.095", "Hf5–Hf6 3.44 → 3.34", "Hf4–N1 2.957 → 3.051", "Hf3–N1 2.129 → 2.057", "Hf5–O7 2.222 → 2.282", "Hf6–O8 2.143 → 2.201", "Hf2–O5 2.033 → 2.086"], "columns": "atom | place at x = 0, in Å from the defect's middle | move to x = 1, in Å | moments at x = 0 and 1, in μB | Bader charges likewise", "nearest_atoms": ["N1 | -0.67 -0.23 -0.34 | -0.08 0.01 0.03 | 0.00 0.02 | -1.49 -1.48", "C1 | 0.67 0.23 0.34 | -0.04 -0.04 -0.03 | 0.00 0.03 | -1.27 -1.30", "Hf1 | -0.46 -0.86 1.71 | -0.03 -0.01 0.01 | 0.00 0.01 | 2.56 2.54", "Hf2 | 0.05 1.51 -1.29 | 0.07 0.00 0.04 | 0.00 0.19 | 2.62 2.49", "Hf3 | -2.57 -1.13 -0.64 | 0.00 0.02 0.01 | 0.00 0.02 | 2.70 2.67", "Hf4 | 2.09 -1.22 -0.71 | 0.02 0.03 0.00 | 0.00 0.04 | 2.70 2.68", "Hf5 | 1.68 1.71 1.80 | -0.02 -0.01 -0.05 | 0.00 0.20 | 2.69 2.55", "O1 | 0.67 2.94 0.19 | -0.13 0.06 0.04 | 0.00 0.05 | -1.41 -1.46", "O2 | -2.17 -1.87 1.23 | -0.02 -0.01 0.01 | 0.00 0.00 | -1.36 -1.36", "O3 | 0.67 -2.52 0.31 | 0.00 0.00 0.00 | 0.00 0.00 | -1.40 -1.40", "O4 | 1.62 0.25 -2.24 | 0.04 0.00 -0.01 | 0.00 0.01 | -1.41 -1.41", "O5 | -1.75 2.44 -1.45 | 0.03 0.03 -0.01 | 0.00 0.00 | -1.37 -1.37", "O6 | 3.41 2.44 -1.47 | 0.08 0.04 -0.06 | 0.00 0.03 | -1.36 -1.37", "Hf6 | 2.26 3.96 -0.73 | -0.03 -0.08 0.03 | 0.00 0.16 | 2.76 2.65", "Hf7 | -0.41 4.39 1.45 | 0.00 0.01 0.02 | 0.00 0.03 | 2.77 2.75", "O7 | 2.50 2.42 3.74 | 0.01 0.01 0.00 | 0.00 0.00 | -1.36 -1.36", "Hf8 | 5.10 1.34 -1.16 | 0.01 0.00 -0.02 | 0.00 0.03 | 2.77 2.74", "O8 | 1.59 5.43 -2.14 | -0.01 -0.01 0.01 | 0.00 0.00 | -1.41 -1.41"]}, "curves_in_HSE06": {"columns": "x | Q in u½Å | the cell's energy in eV above its own minimum, of C_O–N_O(-1) | of C_O–N_O(-2). Brackets mark a point that the curve leaves out, as one charge's electrons are changing their state there or before it, and a dash one that wasn't obtained.", "points": ["-2.11 | -5.03 | 2.598 | (2.786)", "-1.54 | -3.67 | 1.397 | (1.620)", "-1.00 | -2.39 | 0.596 | (0.848)", "-0.48 | -1.14 | 0.137 | (0.408)", "0.00 | 0.00 | 0.000 | (0.247)", "0.25 | 0.60 | 0.038 | (0.186)", "0.50 | 1.19 | 0.153 | 0.099", "0.75 | 1.79 | 0.347 | 0.027", "1.00 | 2.39 | 0.621 | 0.000", "1.58 | 3.76 | 1.565 | 0.175", "2.05 | 4.90 | 2.674 | 0.620", "2.55 | 6.08 | 4.162 | 1.413", "3.06 | 7.30 | 6.052 | 2.610"]}, "host_crystal": {"primitive_cell_Å": ["5.1136 0.0000 -0.0068", "0.0000 5.1816 0.0000", "-0.8647 0.0000 5.2237"], "supercell_matrix": [[-1, 2, -1], [1, 2, 1], [2, -1, -1]], "nearest_image_Å": 12.4, "means_over_directions_in_r²SCAN": {"optical_permittivity": 4.55, "static_permittivity": 17.6, "mean_longitudinal_optical_phonon_meV": 83}, "masses_of_one_band_and_valley_in_HSE06": {"electron": {"density_of_states": 1.6, "harmonic_mean": 1.3}, "hole": {"density_of_states": 3.1, "harmonic_mean": 2.7}}}, "notes_on_the_results": {"notes_with_values_in_HSE06_unless_they_name_another_method": ["C_O–N_O(-1) is never the lowest charge (a negative U), by at least 0.00 eV: +1 and -3 are equal at 3.71 eV from the valence band's edge, though their lowest states and its own aren't all on one kind of site.", "At the other charge's structure C_O–N_O(-1) has a lower electronic state than the one whose values are given: by 0.13 eV in r²SCAN (net spin 0 μB).", "This C_O–N_O(-2) lies 1.64 eV above the lowest that was found at that charge, which lies on site 1 of O's 2 kinds (4 Hf at a mean 2.20 Å in the crystal) and site 1 of O's 2 kinds (4 Hf at a mean 2.20 Å in the crystal). The level between the two charges' lowest states, which needs a change of site, is at 4.09 eV from the valence band's edge.", "C_O–N_O(-2) is never the lowest charge (a negative U), by at least 0.39 eV: +1 and -3 are equal at 3.71 eV from the valence band's edge, though their lowest states and its own aren't all on one kind of site.", "In the search for starts this pair at -2 lay above its separated parts at every Fermi level, so there it isn't bound, and would last only while they can't move.", "In HSE06 the level lies outside the gap, so one of the two charges would give up its carrier to a band.", "In r²SCAN an atom ended over 0.25 Å from its start, so the values are for another structure than HSE06's.", "In r²SCAN the level stops moving along the line before it reaches the valence band. An excited state, which an extended curve may follow, or other motions could still take it there, so this doesn't show that holes are captured slowly."]}, "run_times": ["HSE06 relaxation and search for lower electronic states in our DFT code, 4 runs (144 atoms): 30 to 55 s each on one H100.", "HSE06 in our DFT code: both charges' relaxations, the points of both curves, and the searches for lower electronic states (144 atoms): 230 s on one H100.", "HSE06 relaxation of the perfect supercell, and band edges in the primitive cell, in our DFT code (144 atoms): 19 s on one H200.", "HSE06 electron–phonon couplings with the band edges in our DFT code (144 atoms): 123 s on one H100.", "DD-r²SCAN in our DFT code: both charges' relaxations, the points of both curves, and the searches for lower electronic states (144 atoms): 298 s on one H100.", "DD-r²SCAN relaxation of the perfect supercell, and band edges in the primitive cell, in our DFT code (144 atoms): 17 s on one H200.", "HISS in our DFT code: both charges' relaxations, the points of both curves, and the searches for lower electronic states (144 atoms): 311 s on one H100.", "HISS relaxation of the perfect supercell, and band edges in the primitive cell, in our DFT code (144 atoms): 49 s on one H200.", "r²SCAN in our DFT code: both charges' relaxations, the points of both curves, and the searches for lower electronic states (144 atoms): 2,506 s on 32 vCPUs (AMD EPYC 9755).", "r²SCAN relaxation of the perfect supercell, and band edges in the primitive cell, in our DFT code (144 atoms): 20 s on 32 vCPUs (AMD EPYC)."]}